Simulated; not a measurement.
{"molecule": "SnMe3(GeH3)", "what": "The cross section and rate for the ionisation of (germyl)trimethyltin by electrons, with its polarisability, in the gas", "formula": "C3H12GeSn", "ligands": {"Me": "methyl", "GeH3": "germyl"}, "about": "Each species is calculated as one molecule in vacuum, in its lowest form found. Molecules are chosen to fill series, and some have never been made.", "series": ["The ions of SnMe3X, in the gas"], "method": {"structure": "The lowest form found of the neutral, a singlet, from starts that the learned potential OrbMol-v2 proposed. It was relaxed in ωB97X-D3(BJ), in PySCF.", "cross_section": "The binary-encounter-Bethe (BEB) model of Kim and Rudd (Phys. Rev. A 50, 3954), a formula with no fitted constant, on the binding and kinetic energies of Hartree–Fock orbitals from PySCF 2.15.1. Those are in def2-TZVP. The level with the largest share (94%) of the orbital that ωB97X-D3(BJ)'s ion lacks is moved to ωB97M-V's vertical ionisation energy, as is any that lies above that, and the others keep Hartree–Fock's energies, which are often too deep. The rates depend strongly on those levels, so they're rougher than the peak. It's the total over all the ions that a collision gives, but leaves out excitation followed by autoionisation. Orbitals of like energies are listed together. Atoms beyond Ne have that basis uncontracted, and SBKJC core potentials, after Huo and Kim (Chem. Phys. Lett. 319, 576). Ionisation from those cores is left out.", "on_G₀W₀'s_levels": "The same sum, on ωB97X-D3(BJ)'s orbitals in that basis, with their binding energies from PySCF's G₀W₀ (density-fitted, by analytic continuation), and with no level moved. Each estimates a band of the photoelectron spectrum, without spin–orbit coupling, though beyond about 20 eV a real band often breaks up into satellites. Levels that DFT puts deeper than 40 eV only keep DFT's energies, and are marked so. A level's make-up is Löwdin's, in the free atoms' orbitals.", "dipole_and_polarisability": "ωB97M-V without its VV10 term, in PySCF, with all electrons in x2c-TZVPPall and diffuse functions. The polarisability is the electronic part alone, from the dipole in small static fields."}, "checks_against_measurements": ["On 13 measured peak cross sections of main-group molecules (etchants, CO2 and halides of Si, Ga, Ge and Sn), BEB on Hartree–Fock's levels is off by a mean of 1.54 Å² (20.6%), and it misses the limits that were set beforehand (20% in values, 50% in their differences, and 85% of those with the right sign). Its mean signed error is -9.8%, and its largest is 3.71 Å². Its differences between related molecules are 38% off, and 10 of the 11 that are clearly not zero have the right sign. On those 13, BEB on G₀W₀'s levels is off by 22.7%, and misses the limits too. On 7 more (alcohols, oxides of nitrogen and C2H2), which are too few to judge, the two are off by 12.5% and 20.6%, or 16.1% and 19.5% with a rough value for SiMe4.", "The rates, and the cross sections away from the peak, aren't checked.", "On 240 measured photoelectron bands up to 20 eV, of 50 small closed-shell molecules with no metal (matched in order), G₀W₀ is off by a mean of 0.24 eV (1.6%) and at most 1.0 eV, which passes the limit of 3% that was set beforehand. On 58 measured first bands of closed shells, many with heavy atoms, G₀W₀ is off by a mean of 0.15 eV (1.3%) and at most 0.5 eV, which passes the limit of 3% that was set beforehand. Radicals' aren't checked.", "On 16 measured polarisabilities (of hydrides, halides, three metallocenes and OsO4), ωB97M-V is off by a mean of 0.31 Å³ (3.6%), which passes the limit of 6% that was set beforehand, as do its trends. It had no case like this one, so this counts as unchecked."], "vertical_ionisation_energy_eV": {"ωB97M-V": 9.13, "PBE0-D3(BJ)": 8.98, "r²SCAN-D4": 8.88, "B2GP-PLYP-D3(BJ)": 9.09, "CCSD(T)": 9.21}, "Hartree–Fock_orbitals_[binding_eV,kinetic_eV,electrons]": [[9.7, 15.8, 2, "moved to the ionisation energy"], [10.7, 25.2, 4], [12.6, 13.6, 4], [14.8, 25.7, 6], [15.1, 24.1, 6], [16.0, 16.2, 2], [20.0, 8.7, 2], [24.9, 32.6, 4], [25.6, 29.5, 2], [305.1, 436.0, 6]], "BEB_cross_section_Å²": {"10 eV": 0.21, "12 eV": 1.01, "15 eV": 2.95, "20 eV": 7.36, "30 eV": 13.1, "50 eV": 17.1, "70 eV": 17.5, "100 eV": 16.5, "200 eV": 12.5, "500 eV": 7.03, "1000 eV": 4.19}, "its_peak": {"eV": 64, "Å²": 17.6}, "BEB_rate_coefficient_for_Maxwellian_electrons_m³_per_s": {"kT = 2 eV": {"value": 5.5e-16, "with_the_methods'_highest_and_lowest_ionisation_energies": [5.3e-16, 6e-16]}, "kT = 3 eV": {"value": 4.3e-15, "with_the_methods'_highest_and_lowest_ionisation_energies": [4.2e-15, 4.5e-15]}, "kT = 5 eV": {"value": 2.7e-14, "with_the_methods'_highest_and_lowest_ionisation_energies": [2.6e-14, 2.7e-14]}, "kT = 10 eV": {"value": 1.3e-13, "with_the_methods'_highest_and_lowest_ionisation_energies": [1.3e-13, 1.3e-13]}}, "on_G₀W₀'s_levels": {"G₀W₀_levels_[binding_eV,kinetic_eV,electrons,make-up]": [[9.4, 16.5, 2, "41% Ge 4p, 22% Sn 5p"], [10.2, 26.0, 4, "70% C 2p"], [12.0, 13.9, 4, "55% H 1s, 40% Ge 4p"], [13.9, 26.2, 6, "59% C 2p, 38% H 1s"], [14.2, 24.4, 6, "58% C 2p, 36% H 1s"], [14.9, 16.5, 2, "44% C 2p, 30% Sn 5s"], [18.1, 9.0, 2, "51% Ge 4s, 33% H 1s"], [21.9, 33.6, 4, "52% C 2s, 39% H 1s"], [22.4, 29.3, 2, "50% C 2s, 36% H 1s"], [279.2, 435.5, 6, "99% C 1s", "DFT's"]], "BEB_cross_section_Å²": {"10 eV": 0.125, "12 eV": 1.09, "15 eV": 3.61, "20 eV": 8.55, "30 eV": 14.8, "50 eV": 18.9, "70 eV": 19.2, "100 eV": 17.9, "200 eV": 13.5, "500 eV": 7.55, "1000 eV": 4.49}, "its_peak": {"eV": 62, "Å²": 19.3}, "BEB_rate_coefficient_for_Maxwellian_electrons_m³_per_s": {"kT = 2 eV": 6.2e-16, "kT = 3 eV": 4.9e-15, "kT = 5 eV": 3.1e-14, "kT = 10 eV": 1.5e-13}, "agreement": "Its first level, at 9.42 eV, is 3% above ωB97M-V's vertical ionisation energy without its spin–orbit shift. Its peak is 10% above that on Hartree–Fock's levels, and its rate at kT = 3 eV is 15% above theirs."}, "in_ωB97M-V": {"dipole_moment_D": 1.11, "mean_polarisability_Å³": 17.4}, "atoms_in_ωB97X-D3(BJ)_Å": "Sn 0.000 0.000 0.000; C 2.058 -0.160 -0.550; H 2.657 -0.547 0.288; H 2.450 0.830 -0.829; H 2.181 -0.837 -1.408; C -0.174 1.348 1.648; H 0.395 0.980 2.515; H -1.226 1.464 1.948; H 0.219 2.337 1.369; C -1.101 0.783 -1.655; H -2.165 0.892 -1.399; H -1.020 0.118 -2.527; H -0.707 1.772 -1.935; Ge -0.916 -2.307 0.654; H -0.149 -2.905 1.848; H -2.402 -2.232 1.054; H -0.805 -3.310 -0.510", "run_times": ["ωB97X-D3(BJ) relaxations of a neutral species, with its vibrations, and its single points in four functionals and with spin–orbit coupling, and its ions at that structure, its Hartree–Fock orbitals and its dipole in small fields, in PySCF (17 atoms): 447 s on 8 vCPUs (AMD EPYC).", "ωB97X-D3(BJ) single points of a neutral and its cation, with the neutral's Hartree–Fock orbitals and G0W0 levels, in PySCF (17 atoms): 133 s on 8 vCPUs (AMD EPYC)."]}